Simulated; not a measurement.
{"material": "amorphous Si₇₅Sr₂₅ oxynitride with 67% N", "nominal_atomic_percent": {"N": 38.01, "O": 18.72, "Si": 32.46, "Sr": 10.82}, "how_its_cells_were_made": "The learned potential PET-MAD-S 1.6 cooled 6 melts of about 100 atoms (starting temperature 3800 to 4300 K) at 84 to 95 K/ps, with its pressure corrected to DFT's, to 45% of their starting temperature, and then to 300 K in a few ps. VASP, in r²SCAN+rVV10 without spin, then relaxed each glass's atoms and volume at 0 K. Springs kept the hot anions from pairing. So fast a quench leaves more disorder than a real glass has, and the composition may really crystallise or unmix.", "cells": 6, "density": {"method": "The volume that VASP's r²SCAN+rVV10 gave after the learned potential's quench.", "known_error": "It was 4% from the measured density (root mean square) in 45 oxide glasses and dense films.", "g_per_cm3": 3.37}, "thermal_conductivity": {"method": "Calculated by the harmonic theory of Allen and Feldman, in r²SCAN+rVV10 without spin, by our plane-wave PAW DFT code. That relaxed each cell's atoms again at its volume, to 0.003 eV/Å, and found its force constants by perturbation theory, at 500 eV and Γ. They were interpolated to 4×4×4 wavevectors, with the long-ranged forces of the Born charges. A mode's diffusivity sums its couplings to the others by the heat flux, and we gave that sum's delta function a Gaussian's standard deviation of 1.5 meV, which is four spacings of the lower half of the modes. The modes have Bose–Einstein statistics, and the structure is frozen at every temperature. Anharmonicity, the long free paths of sound waves, any electrons' heat and a film's interfaces are left out.", "known_error": "It usually reads low, and it failed its check on films. For about 55 bulk oxide glasses at room temperature, it gave a median 0.8 of the measured value, and 0.65 to 1.1 for eight in ten. About a quarter of those were measured as diffusivities, which we multiplied by our own heat capacities. For 19 oxide and nitride films the median was 0.8 too, but that range was 0.5 to 1.6, and it predicted the changes between one laboratory's films no better than assuming none. In–Zn and In–Ga–Zn oxides read 0.45 to 0.75, and no oxide of Hf or Zr could be checked. Other temperatures are nearly unchecked, and the cold values can be much lower still, as Si₃N₄'s was at 100 K.", "numerical_tests": "In tests on three to fourteen oxide cells each, other k-points, a higher cutoff or HSE06 moved the value at 300 K by under 2%. Twice the atoms moved Al₂O₃'s by 2%, and SiO₂'s by −1 ± 8%. VASP's force constants, with our own sum, agreed within 3% in two cells.", "at_300_k_w_per_m_k": 0.806, "its_standard_error_over_the_cells": 0.02, "by_cell_at_300_k_w_per_m_k": {"1": 0.814, "2": 0.837, "3": 0.743, "4": 0.803, "5": 0.779, "6": 0.861}, "thermal_diffusivity_at_300_k_mm2_per_s": 0.416, "by_temperature_w_per_m_k": {"100 K": 0.351, "150 K": 0.518, "200 K": 0.642, "250 K": 0.735, "300 K": 0.806, "400 K": 0.901, "500 K": 0.96, "600 K": 0.997}}, "minimum_thermal_conductivity": {"method": "Cahill and Pohl's formula, for comparison, with the speeds of sound from Voigt's averages of VASP's r²SCAN+rVV10 elastic constants. For those a learned potential proposed how the ions follow a strain.", "known_error": "For about 75 oxides and nitrides, the value at 300 K was a median 1.0 times the measured one, and 0.7 to 1.6 for eight in ten. Such cells' Young's moduli average about a fifth under the measured ones, so the speeds are probably a tenth low.", "longitudinal_and_transverse_speeds_km_per_s": [6.74, 3.74], "at_300_k_w_per_m_k": 1.2, "at_high_temperature_w_per_m_k": 1.4}, "thermodynamics": {"method": "Our harmonic sums over the same r²SCAN+rVV10 modes of our DFT code, at constant volume.", "known_error": "They weren't checked against measurements. They leave out anharmonicity, expansion, the glass transition and the configurational entropy.", "heat_capacity_j_per_g_k": {"100 K": 0.203, "150 K": 0.319, "200 K": 0.42, "250 K": 0.504, "300 K": 0.575, "400 K": 0.679, "500 K": 0.747, "600 K": 0.792}, "vibrational_entropy_at_300_k_j_per_k_and_mole_of_atoms": 14.6, "zero_point_energy_mev_per_atom": 96.7}, "vibrations": {"method": "Our sums over the same harmonic r²SCAN+rVV10 modes and Allen–Feldman diffusivities of our DFT code, with the cells pooled. A participation ratio is 1 where all atoms share a mode's energy equally.", "known_error": "They weren't checked against measurements. In four cells of various glasses, VASP's wavenumbers agreed within about 5 cm⁻¹ (root mean square). So small a cell describes the lowest band poorly, and overstates a localised mode's participation ratio.", "columns": ["per cent of the modes", "their mean diffusivity in mm²/s", "per cent of the conductivity at 300 K", "their mean participation ratio at Γ", "per cent of the infrared intensity at Γ, by the Born charges of every cell"], "by_wavenumber_per_cm": {"0 to 100": [6.1, 0.606, 14.2, 0.09, 0.8], "100 to 200": [12.5, 0.494, 22.9, 0.26, 2.3], "200 to 300": [11.8, 0.494, 20.0, 0.46, 2.1], "300 to 400": [12.7, 0.447, 17.5, 0.45, 3.6], "400 to 500": [11.5, 0.379, 11.8, 0.43, 7.2], "500 to 600": [7.3, 0.275, 4.6, 0.37, 5.6], "600 to 700": [7.3, 0.236, 3.2, 0.29, 6.9], "700 to 800": [7.7, 0.199, 2.2, 0.26, 13.7], "800 to 900": [6.8, 0.191, 1.5, 0.2, 18.7], "900 to 1000": [6.4, 0.193, 1.1, 0.16, 18.7], "1000 to 1100": [5.9, 0.205, 0.8, 0.14, 12.2], "1100 to 1200": [3.1, 0.162, 0.3, 0.07, 5.7], "1200 to 1300": [0.7, 0.058, 0.0, 0.03, 1.8], "1300 to 1400": [0.2, 0.035, 0.0, 0.02, 0.7]}}, "dielectric_response": {"method": "Perturbation theory in r²SCAN+rVV10 by our DFT code, on a shifted 2×2×2 mesh, with the ions' part from the harmonic modes at Γ. One soft mode can dominate that part in a cell, so these are medians over every cell.", "known_error": "These weren't themselves checked against measurements. In 356 oxide cells both constants were a median 2% above those of a method in VASP, whose static constant erred by about 25% against measured oxides. That one was 1.6 to 1.8 times too high for five of nine films with much La or Zr, and only 0.4 to 0.6 of the four highest measured constants, those of Nb₂O₅, SrTa₂O₆, LaLuO₃ and a bismuth borate.", "electronic_dielectric_constant": 3.52, "static_dielectric_constant": 9.84, "mean_born_charges_e": {"N": -2.33, "O": -2.0, "Si": 3.05, "Sr": 2.52}}, "run_times": ["r²SCAN+rVV10 relaxation, perturbation theory with a field and Allen–Feldman sums in our DFT code, 6 runs (99 to 102 atoms): 345 to 523 s each on 16 vCPUs (AMD EPYC, Intel Xeon)."]}